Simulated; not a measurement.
{"formula": "BaSb2Se4", "space_group": "P2_1/c", "property": "self-trapping of a carrier as a small polaron", "of": {"carrier": "hole"}, "method": {"name": "r²SCAN+rVV10 supercell at one k-point, searched from several distortions in PBEsol, with the carrier's self-interaction avoided by taking its energy from an orbital of the distorted, neutral cell and its forces from a run with a twentieth of it, and corrected for the cell's size", "program": "VASP 6.6.1, with our DFT code for the permittivities, and pydefect 0.10.1 for the correction", "known_error": "In 34 cases in oxides and halides, of which only three were free holes, it agreed with measurement on whether a carrier traps itself."}, "notes": ["Only a few of the crystal's bonds and sites were distorted, so a trap elsewhere isn't ruled out.", "The values leave out spin–orbit coupling.", "The remaining notes are on the crystal's structure and ground state.", "The gap in r²SCAN+rVV10 is typically 20 to 30% too narrow, by our tests."], "caution": "Some of these results are doubtful; see the notes after them.", "structure": {"cell": {"a": 8.572, "b": 20.863, "c": 12.495, "beta": 132.21}, "sites": [["Ba", "4e", 0.1572, 0.1913, 0.1053], ["Ba", "4e", 0.3378, 0.7039, 0.8951], ["Sb", "4e", 0.0106, 0.5058, 0.3551], ["Sb", "4e", 0.1611, 0.6224, 0.1422], ["Sb", "4e", 0.3773, 0.1108, 0.882], ["Sb", "4e", 0.3956, 0.0347, 0.5936], ["Se", "4e", 0.0168, 0.0362, 0.6654], ["Se", "4e", 0.1906, 0.6454, 0.3595], ["Se", "4e", 0.2017, 0.2172, 0.8564], ["Se", "4e", 0.2321, 0.1553, 0.5717], ["Se", "4e", 0.2343, 0.5879, 0.6787], ["Se", "4e", 0.3174, 0.7301, 0.1461], ["Se", "4e", 0.3643, 0.0584, 0.0695], ["Se", "4e", 0.3978, 0.0758, 0.3967]], "relaxed_in": "r²SCAN+rVV10", "starting_structure": "a measured one from the Crystallography Open Database"}, "values": {"trapping_energy_eV": 0.0}, "ground_state": {"method": "r²SCAN+rVV10", "program": "our DFT code", "energy_above_hull_meV_per_atom": 0, "magnetic_order": "none"}, "notes_on_the_results": {"notes": ["The supercell has 112 atoms, and its images lie 12.5 Å apart. In that cell, at one mean-value k-point, away from Γ, VASP relaxed seven starting distortions with PBEsol, and then with r²SCAN+rVV10 the lowest that stayed localised and the likeliest that didn't. In r²SCAN+rVV10, at that k-point, the undistorted cell's highest filled orbital is 75% on Se and 23% on Sb, counting only what lies within spheres about the atoms.", "No self-trapped hole was found. Held on and around one Sb (one with 5 Se neighbours), it costs 0.09 eV more than a free hole at the valence-band top, and is on the verge of spreading out. So the trapping energy is given as 0, though that cost is within this method's error. A large polaron, wider than the cell, isn't ruled out.", "A starting distortion around a single atom was calculated for Se and Sb, and for no other element. A lower state may have been missed, since the starting structures covered two of the eight sites of Se and two of the four sites of Sb."]}, "run_times": {"this_property": ["Our DFT code, r²SCAN single point, 2 runs (56 atoms): 21 s (8 k-points) and 43 s (24 k-points) on 16 vCPUs (AMD EPYC).", "Our DFT code, r²SCAN single point with band energies, 6 runs (56 atoms, 8 k-points): from 32 s (bands at 11 k-points) to 1.9 min (bands at 53 k-points) on 16 vCPUs (AMD EPYC), summing to 7.0 min.", "Our DFT code, r²SCAN DFPT Γ-point phonons, permittivity and Born charges with their ground state (56 atoms, 12 k-points, further k-points of its own for the field's response): 17 min on 16 vCPUs (AMD EPYC).", "Our DFT code, r²SCAN DFPT Γ-point phonons with their ground state (56 atoms, 36 k-points): 32 s on one H100 GPU.", "pydefect, finite-size charge corrections, 6 runs: 4 to 7 s each on 4 vCPUs (AMD EPYC), summing to 34 s."]}}